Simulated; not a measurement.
{"formula": "HfSn", "space_group": "P2_13", "property": "surface energy and work function", "of": {"face": "(1 0 0)", "termination": "HfSn, with HfSn at 1.13 Å beneath it as cut"}, "method": {"name": "r²SCAN on a slab", "program": "dft", "known_error": "In our r²SCAN tests, work functions were 0.2 eV too low on average and up to 0.7 (37 faces of 16 crystals), and five elements' mean surface energies within 21% of measurement; compounds' are untested."}, "notes": ["The surface stress is rough: in our test on one face of a metal, it went from 0.8 to 1.9 N/m with the mesh and the thickness.", "The cut breaks 18.8 Hf–Sn (2.93 to 3.11 Å), 12.6 Hf–Hf (3.47 Å) and 12.6 Sn–Sn (3.49 Å) bonds per nm², for the two new faces together.", "The slab is bare and stoichiometric. A learned potential (PET-OMat) chose its cut and starting positions, from which r²SCAN relaxed it. A reconstruction may have been missed, and no other thickness was tried.", "The values leave out spin–orbit coupling."], "structure": {"cell": {"a": 5.643}, "sites": [["Hf", "4a", 0.107, 0.107, 0.107], ["Sn", "4a", 0.4066, 0.4066, 0.4066]], "relaxed_in": "r²SCAN", "starting_structure": "a measured one from the Crystallography Open Database", "slab": {"atoms": 24, "thickness_A": 16.9, "surface_cell": {"a": 5.64, "b": 5.64, "gamma": 90.0}}}, "values": {"surface_energy_J_per_m2": 1.18, "work_function_eV": 3.86, "tensile_surface_stress_averaged_over_directions_N_per_m": 0.6, "outer_atoms_move_out_from_slab_middle_A": {"Sn": 0.01, "Hf": -0.35}}, "ground_state": {"method": "r²SCAN", "program": "dft", "energy_above_hull_meV_per_atom": 98, "magnetic_order": "none"}, "run_times": {"this_property": ["The learned potential PET-OMat, first guess at the structure, which DFT may not use (8 atoms): 10 s on 4 vCPUs (AMD EPYC).", "The learned potential PET-OMat, screening and relaxations of candidate slabs, 3 runs (at most 112 atoms): from 42 s (1 face) to 1.9 min (8 faces) on 16 vCPUs, summing to 4.1 min.", "r²SCAN relaxation in a fixed cell, 3 runs (cell with vacuum): from 54 s (32 atoms, 25 k-points, 7 steps) to 12 min (64 atoms, 15 k-points, 8 steps) on 16 vCPUs, summing to 14 min.", "r²SCAN relaxation in a fixed cell (24 atoms, 35 k-points, cell with vacuum, 7 steps): 5.2 min on 4 vCPUs (Intel Xeon 6975P-C).", "r²SCAN single point, 4 runs: from 45 s (24 atoms, 100 k-points, cell with vacuum) to 5.6 min (64 atoms, 28 k-points, cell with vacuum) on 16 vCPUs, summing to 11 min.", "r²SCAN single point, 4 runs: from 91 s (8 atoms, 1,200 k-points) to 2.8 min (8 atoms, 980 k-points) on 4 vCPUs, summing to 8.9 min.", "Together these used 8.7 vCPU-hours.", "These runs were for 4 cuts of its faces together."]}}